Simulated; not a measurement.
{"formula": "VNi4P16", "space_group": "C2/c", "property": "surface energy and work function", "of": {"face": "(0 0 1)", "terminations": ["V, with P at 0.34 Å beneath it as cut", "P, with P at 0.34 Å and P at 0.61 Å beneath it as cut"]}, "method": {"name": "r²SCAN on a slab", "program": "dft", "known_error": "In our r²SCAN tests, work functions were 0.2 eV too low on average and up to 0.7 (37 faces of 16 crystals), and five elements' mean surface energies within 21% of measurement; compounds' are untested."}, "notes": ["The slab has no spin, so any moment that Ni would take up at the face is left out.", "The surface stress is rough: in our test on one face of a metal, it went from 0.8 to 1.9 N/m with the mesh and the thickness.", "The cut breaks 7.3 Ni–P (2.27 to 2.29 Å) and 7.3 V–P (2.41 to 2.50 Å) bonds per nm², for the two new faces together.", "The slab's two sides differ, so its energy and stress are their means, and any pair of numbers is in the order of the terminations.", "The slab is bare and stoichiometric. A learned potential (PET-OMat) chose its cut and starting positions, from which r²SCAN relaxed it, with its middle held. A reconstruction may have been missed, and no other thickness was tried."], "structure": {"cell": {"a": 19.513, "b": 5.65, "c": 11.069, "beta": 100.97}, "sites": [["V", "4e", 0, 0.1068, 0.25], ["Ni", "8f", 0.1063, 0.4051, 0.5744], ["Ni", "8f", 0.2496, 0.0566, 0.1289], ["P", "8f", 0.0038, 0.2337, 0.6078], ["P", "8f", 0.0603, 0.4458, 0.3668], ["P", "8f", 0.061, 0.2179, 0.0824], ["P", "8f", 0.1189, 0, 0.8373], ["P", "8f", 0.1405, 0.3705, 0.7812], ["P", "8f", 0.1412, 0.0371, 0.542], ["P", "8f", 0.2126, 0.4361, 0.0538], ["P", "8f", 0.2208, 0.1642, 0.3123]], "relaxed_in": "r²SCAN", "starting_structure": "a calculated one from the Materials Project", "slab": {"atoms": 42, "thickness_A": 10.9, "surface_cell": {"a": 5.65, "b": 10.16, "gamma": 106.1}}}, "values": {"mean_surface_energy_J_per_m2": 1.11, "work_function_eV": [3.91, 5.02], "mean_tensile_surface_stress_averaged_over_directions_N_per_m": 0.7, "outer_atoms_move_out_from_slab_middle_A": [{"V": -0.31}, {"P": -0.03}]}, "ground_state": {"method": "r²SCAN", "program": "dft", "energy_above_hull_meV_per_atom": 12, "magnetic_order": "none"}, "notes_on_the_results": {"notes": ["Another cut of this face gives 1.08 J/m²."]}, "run_times": {"this_property": ["The learned potential PET-OMat, first guess at the structure, which DFT may not use (42 atoms): 12 s on 4 vCPUs (AMD EPYC).", "The learned potential PET-OMat, screening and relaxations of candidate slabs, 4 runs: from 75 s (at most 112 atoms, 1 face) to 6.7 min (at most 200 atoms, 6 faces) on 16 vCPUs (AMD EPYC), summing to 12 min.", "r²SCAN relaxation in a fixed cell, 4 runs (cell with vacuum): from 79 s (84 atoms, 14 k-points, 5 steps) to 4.2 min (84 atoms, 28 k-points, 6 steps) on 16 vCPUs, summing to 9.8 min.", "r²SCAN single point, 8 runs: from 53 s (42 atoms, 350 k-points) to 3.6 min (84 atoms, 30 k-points, cell with vacuum) on 16 vCPUs, summing to 17 min.", "Together these used 10 vCPU-hours.", "These runs were for 4 cuts of its faces together."]}}